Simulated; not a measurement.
{"step": "Al(CH2CHCH2)(C2H5)* → Al(C2H5)* + CH2CHCH2*", "face": "NiAl(110)", "about": "Part of a network of reactions for the thermal atomic layer deposition of NiAl on itself. The slab was cut from the crystal at rev-vdW-DF2's lattice (a = 2.881 Å), and is 6.2 Å thick, with its lowest 50% of atoms held and Al and Ni outermost. In rev-vdW-DF2 it had the lowest surface energy of 8 endings of 5 low-index faces that aren't polar, each in its smallest cell, at chemical potentials midway between those of the film's equilibria with its two neighbouring solids. In rev-vdW-DF2's tests of this slab with Cl, CO and an adatom, a finer k-mesh than the energies' moved an energy of adsorption by up to 0.02 eV (1.2%), a wider cell (where the site was the same) by 0.01 eV (1.1%), and more held layers by 0.04 eV (2.9%), where the percentages are of those energies' mean size.", "method": "Plane-wave PAW DFT in our DFT code. rev-vdW-DF2 made the structures and vibrations, from starts that learned potentials proposed, and r²SCAN+rVV10, optB88-vdW and RPBE are single points on those structures. optB88-vdW is close kin to rev-vdW-DF2, so their agreement shows little, and RPBE has no dispersion, so it binds large fragments too weakly. A star marks what is adsorbed. Each fragment is alone in its cell on a clean face, where a film that grows is crowded and rough. Energies are electronic, with no zero-point energy unless they say so. The slab is Al32Ni32, with its lowest 32 atoms held, in a cell of 0.94 nm² by 25 Å, with a dipole correction. Its k-mesh is 2×2 shifted for structures and 3×3 for energies, which are extrapolated from a Gaussian smearing of 0.2 eV. Each energy had a search for lower electronic states. rev-vdW-DF2's also tested for a magnet, and the other methods have spin only where it found one. Wavenumbers are with the slab held still, so by the reduced mass the stretch of a bond to one of its atoms is too low, by up to about half where that atom is much the lighter. Reactants and products are each at their lowest found, and apart, from runs that aren't among those timed here. Atoms count as bonded within 1.22 times the sum of their covalent radii plus 0.1 Å, and hollows of different stacking aren't told apart.", "search": "The learned potential PET-MAD began 32 scans, and refined the lowest, which it also tried at 24 other places. Another learned potential climbed from 32 copies of the lowest tops. DFT tried 3 of the lowest paths, and a lower one may exist. Moves between sites and conformers are taken to be faster than the step. One calculator jumped between all these structures, which is the likely cause of any warning on its trajectory's energy.", "known_errors": ["Against 15 barriers of small molecules on Ru, Rh, Ir and NiAl, derived from measurements (three are those of functionals that match molecular beams, one of them RPBE), the mean absolute error was 0.41 eV (46% of the mean size) in rev-vdW-DF2, 0.50 (55%) in r²SCAN+rVV10, 0.35 (39%) in optB88-vdW and 0.16 (18%) in RPBE. On average rev-vdW-DF2 put the 7 from the gas 0.56 eV (77%) too low, the 5 splittings on the surface 0.29 eV (31%) too low and the 3 recombinations 0.28 eV (22%) too high. In rev-vdW-DF2, 29 differences between them of over 0.2 eV (0.87 on average) were 58% off, and 86% had the right sign. So rev-vdW-DF2 missed our pass mark (0.2 eV and 25%, with differences under 50% off and 85% right in sign). RPBE met it. Trends between faces are barely tested. No measured case had a halogen, a precursor or a large ligand, or was on Mo or a silicide.", "In all 26 whole reactions that were checked against tabulated enthalpies (of metal halides, carbonyls and RuO₄), all four methods put the way from the gaseous precursor to the film too far uphill, by a mean 1.6 to 1.9 eV a molecule (47% to 57% of the mean size). Their spread doesn't show this error, and how it's shared among the steps is unknown.", "A random 162 steps were searched again on PET-MAD alone, about three times as hard and from another seed. In rev-vdW-DF2 its top was over 0.1 eV lower (about 14% of a typical barrier) in 24, and that much higher in 11. Only 10 of the lower ones were converged saddles that lead to the products, and those were at most 0.5 eV lower.", "As a test of the program alone, VASP made r²SCAN+rVV10 single points on the same structures for 1099 steps of smaller fragments without spin. Its barriers differed from our DFT code's by a mean 0.004 eV (0.6% of their mean size), and by at most 0.03."], "outcome": "In DFT a rough band between a minimum of the reactants and one of the products showed no saddle above both, so the top is the highest minimum on it.", "top_above_the_reactants_eV": {"rev-vdW-DF2": 0.24, "r²SCAN+rVV10": 0.07, "optB88-vdW": 0.39, "RPBE": 0.45, "range": "0.38 eV, 132% of their mean size (0.32 eV without RPBE)"}, "reaction_energy_eV": {"rev-vdW-DF2": 0.04, "r²SCAN+rVV10": -0.06, "optB88-vdW": 0.14, "RPBE": 0.06, "range": "0.20 eV, of values near zero (0.20 eV without RPBE)", "signs": "differ"}, "rates": {"about": "By transition-state theory, at kT/h over the highest in free energy of the top and the two sides, with no tunnelling, diffusion or count of equivalent paths. Where two fragments meet, a constant is per site, and is to be multiplied by both coverages. The adsorbate's atoms vibrate harmonically on a rigid slab, with imaginary modes and those under 50 cm⁻¹ raised to that, which understates the entropy of what is loosely bound.", "°C": [200, 300, 400], "forward": {"rev-vdW-DF2_zero_point_change_to_the_top_eV": -0.02, "rev-vdW-DF2_prefactor_over_the_top_at_300_°C_per_s": "4.1e+12", "log10_rate_constant_per_s": {"rev-vdW-DF2": [10.2, 10.7, 11.0], "r²SCAN+rVV10": [12.0, 12.2, 12.3], "optB88-vdW": [8.6, 9.4, 9.9], "RPBE": [7.9, 8.8, 9.4], "range": [4.1, 3.4, 2.9], "range_without_RPBE": [3.4, 2.8, 2.4]}}, "backward": {"rev-vdW-DF2_zero_point_change_to_the_top_eV": -0.02, "rev-vdW-DF2_prefactor_over_the_top_at_300_°C_per_s": "4.8e+12", "log10_rate_constant_per_s": {"rev-vdW-DF2": [10.7, 11.1, 11.4], "r²SCAN+rVV10": [11.4, 11.7, 11.9], "optB88-vdW": [10.1, 10.7, 11.0], "RPBE": [8.7, 9.4, 10.0], "range": [2.7, 2.3, 1.9], "range_without_RPBE": [1.3, 1.0, 0.9]}}}, "in_rev-vdW-DF2": {"apart": {"Al(CH2CHCH2)(C2H5)*": "Al to 2 Al and 2 Ni; C to 1 Al", "Al(C2H5)*": "Al to 2 Al and 2 Ni", "CH2CHCH2*": "C to 1 Ni (×2); C to 1 Al"}, "along_the_path": {"before": {"eV_against_the_top_on_the_structures_mesh": -0.22, "parting_Al1–C9_Å": 2.22, "bonded": "Al to 2 Al and 2 Ni; C to 1 Al; C to 1 Ni (×2)"}, "top": {"eV_against_the_top_on_the_structures_mesh": 0.0, "parting_Al1–C9_Å": 3.3, "bonded": "Al to 2 Al and 2 Ni; C to 1 Al; C to 1 Ni (×2)"}, "after": {"eV_against_the_top_on_the_structures_mesh": 0.0, "parting_Al1–C9_Å": 3.3, "bonded": "Al to 2 Al and 2 Ni; C to 1 Al; C to 1 Ni (×2)"}}, "at_the_top": {"bonds_to_the_slab_Å": {"Al1–Ni(s)": [2.36, 2.37], "Al1–Al(s)": [2.72, 2.81], "C9–Al(s)": [2.16], "C12–Ni(s)": [2.13], "C14–Ni(s)": [2.1]}, "own_bonds_Å": {"Al1–C2": 1.98, "C2–C5": 1.54, "C9–C12": 1.47, "C12–C14": 1.41}, "bader_charge_e": 0.05, "bader_charges_e": {"Al1": 1.51, "C2": -0.68, "C5": 0.04, "C9": -0.53, "C12": -0.11, "C14": -0.2}, "work_function_eV": {"clean": 4.89, "with_it": 4.06}, "d_band_centre_of_the_bonded_atoms_when_clean_eV": -1.53, "largest_move_of_a_slab_atom_Å": 0.28, "wavenumbers_cm-1": "40 56 86 103 120 128 153 160 201 218 258 286 318 443 449 557 584 603 737 860 892 899 908 926 955 977 986 1146 1161 1185 1207 1329 1367 1374 1393 1439 1441 1452 2722 2913 2927 2950 2971 2980 2982 2990 3009 3055", "structure_Å": "Al1 0.00 0.00 1.75; C2 -0.15 -0.08 3.72; H3 0.87 -0.14 4.13; H4 -0.56 0.88 4.08; C5 -1.01 -1.26 4.23; H6 -1.07 -1.27 5.33; H7 -2.04 -1.22 3.84; H8 -0.59 -2.22 3.91; C9 -2.88 1.62 1.81; H10 -2.52 0.87 2.54; H11 -4.00 1.58 1.85; C12 -2.38 2.99 2.01; H13 -1.35 3.08 2.38; C14 -3.20 4.13 2.03; H15 -2.78 5.06 2.43; H16 -4.27 4.01 2.25; Al(s) -1.79 1.24 -0.01; Al(s) 1.69 -1.14 -0.05; Ni(s) 0.74 1.24 -0.11; Ni(s) -0.87 -1.10 -0.16; Ni(s) -2.59 3.78 0.05"}}, "notes": ["Another path has a saddle in rev-vdW-DF2, at +0.13 eV from this top."], "run_times": ["a search for a fragment's poses with the learned potential PET-MAD (80 atoms): 793 s on 16 vCPUs (AMD EPYC).", "a search for a step's saddles with the learned potential PET-MAD (80 atoms): 1,078 s on 16 vCPUs (AMD EPYC).", "rev-vdW-DF2 search for a saddle and its ends in our DFT code, with the learned potential PET-MAD choosing the steps (80 atoms): 1,106 s on 16 vCPUs (AMD EPYC).", "rev-vdW-DF2 relaxation of a slab in our DFT code (64 atoms): 23 s on 16 vCPUs (AMD EPYC).", "rev-vdW-DF2 single point on a slab in our DFT code, with a search for lower electronic states, 3 runs (64 to 80 atoms): 12 to 280 s each on 16 vCPUs (AMD EPYC).", "r²SCAN+rVV10 single point on a slab in our DFT code, with a search for lower electronic states, 2 runs (64 to 80 atoms): 68 to 137 s each on 16 vCPUs (AMD EPYC, Intel Xeon).", "optB88-vdW single point on a slab in our DFT code, with a search for lower electronic states, 2 runs (64 to 80 atoms): 25 to 50 s each on 16 vCPUs (AMD EPYC).", "RPBE single point on a slab in our DFT code, with a search for lower electronic states, 2 runs (64 to 80 atoms): 17 to 34 s each on 16 vCPUs (AMD EPYC).", "searches for saddles and their ends with a learned potential, and not DFT (80 atoms): 23 s on one shared H100.", "rev-vdW-DF2 force constants of an adsorbate by finite differences in our DFT code, 3 runs (80 atoms): 443 to 604 s each on 16 vCPUs (AMD EPYC)."]}